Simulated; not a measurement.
{"formula": "V2NiP3", "space_group": "C2/m", "property": "relaxed structure and formation energy", "method": {"name": "r²SCAN", "program": "dft", "known_error": "On magnetic metals in our tests, it missed measured formation enthalpies by 0.08 eV per atom and volumes by 2% on average. Its competing phases and elements may have used any of our builds. Put on one zero, their energies agreed within 0.13 meV per atom in nine of ten, but about one magnetic run in fifty ended in another state."}, "notes": ["A learned potential took the relaxation's first steps, and DFT finished it. No distortion of lower symmetry was looked for, except any that an order of spins or orbitals brings, so the crystal may be unstable against one.", "The hull is built from a list of measured and predicted phases of these elements, in the same method. Most of those were relaxed by a learned potential and then loosely by DFT, which in a few left the potential's cell as it was.", "In our tests the cohesive energies of 22 transition metals missed by 0.4 eV per atom on average, and a compound carries its elements' errors in proportion.", "The states at the Fermi level are averaged over about 0.1 eV.", "A label such as V1 counts that element's sites, in the structure's order.", "The formation energy is relative to bcc V, ferromagnetic fcc Ni and black P (measured enthalpies usually start from red P or else from white P, which lies higher).", "Our list of phases has no other structure of this formula, so none was compared."], "caution": "Some of these results are doubtful; see the notes after them.", "structure": {"cell": {"a": 12.294, "b": 3.271, "c": 8.173, "beta": 103.16}, "sites": [["V", "4i", 0.173, 0, 0.8657], ["V", "4i", 0.3204, 0, 0.6328], ["Ni", "2a", 0, 0, 0], ["Ni", "2d", 0, 0.5, 0.5], ["P", "4i", 0.027, 0, 0.3025], ["P", "4i", 0.3185, 0, 0.3461], ["P", "4i", 0.3693, 0, 0.9395]], "relaxed_in": "r²SCAN", "before_relaxation": {"source": "a calculated one, made by putting other elements into a structure from the Materials Project or the Crystallography Open Database and relaxing it with the learned potential PET-OMat", "space_group": "C2/m", "cell": {"a": 12.327, "b": 3.249, "c": 8.208, "beta": 103.67}, "sites": [["V", "4i", 0.1741, 0, 0.8673], ["V", "4i", 0.322, 0, 0.6352], ["Ni", "2a", 0, 0, 0], ["Ni", "2d", 0, 0.5, 0.5], ["P", "4i", 0.0245, 0, 0.3031], ["P", "4i", 0.3175, 0, 0.347], ["P", "4i", 0.3688, 0, 0.9424]]}}, "values": {"formation_energy_eV_per_atom": -0.733, "energy_above_hull_meV_per_atom": 45, "cohesive_energy_eV_per_atom": 4.76, "band_gap_eV": 0.0, "states_at_fermi_level_per_eV_per_atom": 0.42, "unenhanced_sommerfeld_coefficient_mJ_per_K2_per_mol_of_atoms": 0.99, "density_g_per_cm3": 5.26, "volume_Å3_per_atom": 13.34, "magnetic_order": "antiferromagnetic", "kind_of_order_is_decided_in_this_method": true, "net_moment_μB_per_formula_unit": 0.0, "dimensions_of_bonding": 3, "is_polar": false, "nearest_neighbours_Å": {"Ni–P": 2.27, "V–P": 2.34}, "neighbours": {"V1 and V2": "6 P at 2.34 to 2.53 Å, 1 Ni at 2.61 to 2.67 Å and 5 V at 2.91 to 3.27 Å [VP₆ octahedron, angles 77 to 103°]", "Ni1": "6 P (4 at 2.27 and 2 at 2.42 Å) and 2 V at 2.61 Å [NiP₆ octahedron, angles 81 to 99°]", "Ni2": "6 P (2 at 2.30 and 4 at 2.37 Å) and 2 V at 2.67 Å [NiP₆ octahedron, angles 84 to 96°]", "P1": "3 Ni (2 at 2.37 and 1 at 2.42 Å) and 3 V (2 at 2.45 and 1 at 2.53 Å)", "P2": "1 Ni at 2.30 Å and 5 V (1 at 2.34 and 4 at 2.40 Å)", "P3": "2 Ni at 2.27 Å and 4 V (1 at 2.35, 2 at 2.42 and 1 at 2.44 Å)"}, "shortest_distances_of_other_pairs_Å": {"Ni–Ni": 3.27}, "lowest_mixture_of_other_formulas": [{"formula": "VP", "space_group": "P6_3/mmc", "share_of_atoms": 0.533, "formation_energy_eV_per_atom": -0.918, "structure_is_from": "the Materials Project"}, {"formula": "V2Ni3P3", "space_group": "Amm2", "share_of_atoms": 0.267, "formation_energy_eV_per_atom": -0.756, "structure_is_from": "our own calculations"}, {"formula": "NiP2", "space_group": "Pnnm", "share_of_atoms": 0.2, "formation_energy_eV_per_atom": -0.436, "structure_is_by_analogy": true}], "energy_above_that_mixture_meV_per_atom": 45}, "notes_on_the_results": {"notes": ["Through its 6 P, each V shares faces with 1 V and 1 Ni, edges with 4 V and 2 Ni, and corners with 8 V (V–P–V 129 to 137°) and 4 Ni. Through its 6 P, each Ni shares faces with 2 V, edges with 4 V and 2 Ni, and corners with 8 V and 4 Ni (Ni–P–Ni 133°).", "The NiP₂ in the mixture lies 20 meV per atom below a measured form, which is in space group C2/c (COD 1526196).", "Only some starts reach its moments, and DFT often gives such a metal moments that the real one lacks, so this one's may not be real.", "In its magnetic order, a distortion shifts atoms by up to 0.01 Å, which is averaged out in the structure that is given."]}, "run_times": {"relaxation_and_ground_state": ["The learned potential PET-OMat, first guess at the structure, which DFT may not use (12 atoms): 10 s on 4 vCPUs (AMD EPYC).", "r²SCAN single point, 29 runs: from 10 s (12 atoms, 384 k-points, light settings) to 3.7 min (24 atoms, 200 k-points, spin-polarised, light settings) on 4 vCPUs, summing to 41 min.", "r²SCAN single point, 4 runs (spin-polarised): from 7 s (12 atoms, 324 k-points, light settings) to 83 s (24 atoms, 320 k-points) on 16 vCPUs (AMD EPYC), summing to 3.0 min.", "r²SCAN single point, 2 runs (24 atoms, 162 k-points, light settings): 3 s and 3 s (spin-polarised) on one H100 GPU.", "r²SCAN relaxation, 3 runs (12 atoms): from 26 s (270 k-points, 7 steps) to 2.2 min (240 k-points, spin-polarised, 6 steps) on 4 vCPUs, summing to 3.4 min.", "r²SCAN relaxation (24 atoms, 144 k-points, spin-polarised, 7 steps): 47 s on 16 vCPUs (AMD EPYC).", "r²SCAN relaxation (24 atoms, 120 k-points, spin-polarised, 6 steps): 6 s on one H100 GPU.", "r²SCAN single point (12 atoms, 324 k-points, spin-polarised, light settings): 2.6 min on 16 vCPUs (AMD EPYC).", "r²SCAN single point, 3 runs (spin-polarised, light settings): from 5.2 min (12 atoms, 324 k-points) to 7.7 min (24 atoms, 162 k-points) on 4 vCPUs (Intel Xeon 6975P-C), summing to 19 min.", "r²SCAN single point with band energies (24 atoms, 320 k-points, bands at 394 k-points, spin-polarised): 3.3 min on 16 vCPUs (Intel Xeon).", "Together these used 6.8 vCPU-hours and 12 s of an H100."]}}